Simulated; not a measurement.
{"material": "amorphous Zn₅₆In₂₄Si₂₀ oxide", "nominal_atomic_percent": {"In": 10.34, "O": 56.9, "Si": 8.62, "Zn": 24.14}, "how_its_cells_were_made": "The learned potential PET-MAD-S 1.6 cooled 6 melts of about 98 atoms (starting temperature 3500 to 3900 K) at 76 to 85 K/ps, with its pressure corrected to DFT's, to 45% of their starting temperature, and then to 300 K in a few ps. VASP, in r²SCAN+rVV10 without spin, then relaxed each glass's atoms and volume at 0 K. Springs kept the hot anions from pairing. So fast a quench leaves more disorder than a real glass has, and the composition may really crystallise or unmix.", "cell": "Number 5 of 6. One cell's values scatter about the glass's.", "atoms_in_the_cell": {"In": 10, "O": 57, "Si": 9, "Zn": 24}, "structure": {"method": "A learned potential's quench, last relaxed in r²SCAN+rVV10 by our DFT code.", "cubic_cell_side_angstrom": 10.847, "positions_angstrom": {"In": [[6.08, 3.78, 3.53], [7.32, 10.1, 8.1], [6.66, 2.89, 8.13], [9.72, 3.62, 2.97], [3.95, 2.29, 5.61], [6.46, 6.94, 3.39], [8.19, 1.72, 5.36], [0.91, 4.91, 10.82], [1.29, 7.81, 5.71], [8.68, 6.32, 1.11]], "O": [[4.47, 6.85, 2.88], [0.89, 10.37, 4.08], [7.35, 1.11, 9.08], [7.76, 7.92, 2.18], [0.9, 8.0, 7.71], [10.55, 5.46, 9.13], [2.14, 5.62, 1.52], [3.52, 2.6, 10.66], [2.19, 8.68, 1.73], [3.56, 10.09, 10.81], [6.73, 10.64, 2.77], [4.59, 2.53, 7.61], [10.71, 0.48, 6.3], [4.17, 10.29, 3.48], [6.52, 5.44, 4.79], [2.26, 0.45, 8.36], [0.85, 4.26, 3.74], [9.09, 10.79, 4.2], [0.94, 9.55, 10.36], [7.26, 0.07, 6.21], [9.79, 1.1, 9.89], [1.87, 1.86, 5.18], [2.75, 2.56, 2.48], [4.86, 1.15, 1.55], [8.66, 3.78, 8.58], [8.86, 8.97, 8.74], [7.88, 2.64, 3.47], [0.73, 6.94, 3.82], [6.34, 8.37, 4.99], [3.09, 8.53, 5.12], [3.49, 8.41, 8.9], [5.02, 5.96, 7.7], [9.44, 5.34, 4.37], [4.46, 5.96, 10.32], [0.65, 2.86, 7.39], [1.66, 0.46, 1.25], [0.79, 5.72, 6.01], [4.05, 0.17, 6.08], [8.31, 10.39, 0.35], [10.16, 8.8, 5.61], [10.03, 4.71, 1.24], [10.07, 2.65, 5.17], [7.82, 2.1, 0.69], [5.7, 8.49, 10.71], [7.21, 3.33, 6.2], [8.0, 6.07, 9.88], [2.34, 4.96, 9.02], [6.03, 3.95, 9.72], [8.78, 6.17, 7.33], [4.91, 3.75, 1.73], [10.3, 1.7, 2.35], [5.34, 10.18, 8.74], [0.77, 2.91, 10.29], [10.29, 7.52, 0.66], [5.38, 1.75, 4.08], [4.08, 4.2, 4.68], [7.18, 5.09, 2.02]], "Si": [[3.93, 2.47, 1.37], [10.42, 10.29, 5.03], [8.26, 1.0, 10.43], [4.55, 9.22, 9.84], [2.07, 9.88, 0.63], [0.21, 5.54, 4.5], [8.98, 5.38, 8.76], [5.27, 0.52, 2.99], [0.46, 2.02, 6.02]], "Zn": [[9.81, 7.92, 7.46], [2.67, 4.43, 3.15], [7.53, 9.72, 4.54], [6.13, 6.02, 9.37], [9.87, 9.07, 10.44], [4.96, 5.37, 5.98], [0.11, 1.47, 0.57], [6.73, 3.76, 0.64], [2.13, 1.76, 9.62], [4.07, 4.09, 9.51], [1.3, 1.3, 3.04], [4.04, 6.14, 1.22], [3.39, 6.56, 8.73], [6.89, 9.28, 1.12], [4.88, 9.38, 5.53], [8.16, 5.07, 5.83], [4.12, 0.62, 7.99], [2.58, 10.54, 4.95], [0.99, 4.83, 7.68], [0.88, 7.25, 1.89], [1.74, 9.47, 8.56], [3.47, 8.45, 3.14], [10.23, 2.69, 8.88], [8.39, 0.99, 2.36]]}}, "density": {"method": "The volume that VASP's r²SCAN+rVV10 gave after the learned potential's quench.", "known_error": "It was 4% from the measured density (root mean square) in 45 oxide glasses and dense films.", "g_per_cm3": 5.05}, "thermal_conductivity": {"method": "Calculated by the harmonic theory of Allen and Feldman, in r²SCAN+rVV10 without spin, by our plane-wave PAW DFT code. That relaxed the cell's atoms again at its volume, to 0.003 eV/Å, and found its force constants by perturbation theory, at 500 eV and Γ. They were interpolated to 4×4×4 wavevectors, with the long-ranged forces of the Born charges. A mode's diffusivity sums its couplings to the others by the heat flux, and we gave that sum's delta function a Gaussian's standard deviation of 1.1 meV, which is four spacings of the lower half of the modes. The modes have Bose–Einstein statistics, and the structure is frozen at every temperature. Anharmonicity, the long free paths of sound waves, any electrons' heat and a film's interfaces are left out.", "known_error": "It usually reads low, and it failed its check on films. For about 55 bulk oxide glasses at room temperature, it gave a median 0.8 of the measured value, and 0.65 to 1.1 for eight in ten. About a quarter of those were measured as diffusivities, which we multiplied by our own heat capacities. For 19 oxide and nitride films the median was 0.8 too, but that range was 0.5 to 1.6, and it predicted the changes between one laboratory's films no better than assuming none. In–Zn and In–Ga–Zn oxides read 0.45 to 0.75, and no oxide of Hf or Zr could be checked. Other temperatures are nearly unchecked, and the cold values can be much lower still, as Si₃N₄'s was at 100 K.", "at_300_k_w_per_m_k": 0.647, "along_x_y_and_z_at_300_k_w_per_m_k": [0.682, 0.644, 0.616], "by_temperature_w_per_m_k": {"100 K": 0.407, "150 K": 0.507, "200 K": 0.571, "250 K": 0.616, "300 K": 0.647, "400 K": 0.687, "500 K": 0.71, "600 K": 0.724}}, "dielectric_response": {"method": "Perturbation theory in r²SCAN+rVV10 by our DFT code, on a shifted 2×2×2 mesh, with the ions' part from the harmonic modes at Γ. One soft mode can dominate that part in a cell.", "known_error": "These weren't themselves checked against measurements. In 356 oxide cells both constants were a median 2% above those of a method in VASP, whose static constant erred by about 25% against measured oxides. That one was 1.6 to 1.8 times too high for five of nine films with much La or Zr, and only 0.4 to 0.6 of the four highest measured constants, those of Nb₂O₅, SrTa₂O₆, LaLuO₃ and a bismuth borate.", "electronic_dielectric_constant": 3.6, "static_dielectric_constant": 10.7, "mean_born_charges_e": {"In": 3.09, "O": -1.92, "Si": 3.15, "Zn": 2.08}}, "run_times": ["r²SCAN+rVV10 relaxation, perturbation theory with a field and Allen–Feldman sums in our DFT code (100 atoms): 531 s on 16 vCPUs (AMD EPYC)."]}